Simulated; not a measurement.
{"material": "amorphous Ge₃₅Te₅₂S₁₃", "family": "selector and phase-change alloys", "design": {"base": "Te", "second": "Ge", "second_percent": 35, "third": "S", "third_percent": 13, "fourth": null, "fourth_percent": 0}, "nominal_atomic_percent": {"Ge": 35.0, "S": 13.0, "Te": 52.0}, "method": "One cell of this glass, which learned potentials quenched from the melt and DFT then relaxed. One cell's values scatter about the glass's. The melts were cooled under a load, which was chosen to bring six trial glasses near their measured densities. So fast a quench leaves more disorder than a real glass has, and the composition may really crystallise or unmix. VASP then calculated the cells in r²SCAN+rVV10 at one k-point, without spin. A cell counts as relaxed if no force is over 0.15 eV/Å. A learned potential proposes how the ions follow a strain or a field, and directions in which it slides are pinned. That can leave one cell's modulus a fifth too high. The moduli are Voigt's averages, an upper bound. Neighbours are counted within 0.4 Å of the sum of their covalent radii but not across four-membered rings, and their means are over the atoms. The mean bond length averages each kind of bond's median. The formation energy is from the elements' crystals and molecules, whose runs had their own cutoff and k-meshes, with no correction. The electrons' responses are plain r²SCAN's. The spectrum is of independent electrons on a finer mesh, with the empty bands raised by HSE06's shift. Tauc's line is fitted where α is 100,000 to 400,000 per cm. The index is at 1550 nm, from that spectrum alone. The index leaves out the defects' absorption, below the Tauc gap or under 0.25 eV in r²SCAN. A nearly gapless cell's index can be a fifth from the others'.", "check_against_measurements": {"summary": "Against measurements on chalcogenide films and glasses, this method's mean error, and its root-mean-square error in a change, were: density 3% low and 4% (32 cases, and 1 with no value); Young's modulus 14% low and 20% (32 cases); index 7% high and 11% (18 cases); dielectric constant κ 4% high and 24% (8 cases, and 2 with no value); Tauc gap 22% low and 29% (27 cases). Over amorphous materials of all sorts, they were 1% high and 2% for 50 bond lengths, and 1% high and 13% for 53 coordination numbers. Between like materials the Tauc gap did no better than predicting no change. There were too few cases to judge dielectric constant κ. No formation energy or thermal conductivity was compared.", "properties": {"density": {"bar": "met", "least_change_taken_as_resolved": "10%"}, "Young's modulus": {"bar": "missed, with an error in a change of 20%, against a bar of 13% and 44% for predicting no change", "least_change_taken_as_resolved": "22%"}, "refractive index": {"bar": "missed, with an error in a change of 11%, against a bar of 3.5% and 22% for predicting no change", "least_change_taken_as_resolved": "13%"}, "mean bond length": {"bar": "missed, with an error in a change of 2.7% among films, against a bar of 2% and 22% for predicting no change", "least_change_taken_as_resolved": "4%"}, "mean coordination number": {"bar": "missed, with an error in a change of 13% (15% among films), against a bar of 10% and 69% for predicting no change", "least_change_taken_as_resolved": "17%"}}, "failed": {"Tauc gap, between like materials": "an error in a change of 29%, against a bar of 9% and 24% for predicting no change"}}, "atoms_in_the_cell": {"Ge": 35, "S": 13, "Te": 52}, "density_g_per_cm3": 4.959, "youngs_modulus_gpa": 18.58, "mean_coordination": 2.64, "mean_bond_length_angstrom": 2.574, "formation_energy_ev_per_atom": -0.003, "bulk_modulus_gpa": 18.942, "shear_modulus_gpa": 6.951, "failures": [], "structure_from_the_learned_potential": {"cubic_cell_side_angstrom": 14.716, "positions_angstrom": {"Ge": [[2.406, 14.37, 8.267], [9.268, 12.219, 7.264], [4.311, 4.058, 13.165], [7.764, 12.767, 10.86], [1.501, 1.593, 11.16], [3.726, 7.65, 6.457], [9.717, 0.284, 14.036], [7.794, 7.833, 11.976], [13.067, 9.349, 6.966], [9.505, 4.804, 4.198], [6.403, 12.242, 0.454], [7.257, 3.57, 6.718], [5.867, 1.057, 4.24], [0.184, 2.767, 7.584], [11.837, 12.567, 5.151], [6.389, 7.508, 4.743], [13.223, 7.938, 0.641], [11.777, 6.6, 8.509], [2.339, 0.601, 4.079], [11.102, 13.207, 8.637], [5.205, 10.142, 14.402], [1.824, 11.198, 0.222], [10.536, 9.94, 10.108], [4.598, 12.832, 5.591], [7.631, 3.906, 11.131], [4.293, 12.895, 1.907], [14.631, 2.801, 3.138], [12.645, 11.735, 0.707], [1.462, 4.576, 6.255], [9.319, 13.926, 2.675], [7.906, 7.469, 1.292], [7.654, 14.074, 4.559], [0.164, 7.72, 7.335], [3.901, 13.413, 12.014], [1.269, 5.54, 0.31]], "S": [[14.016, 6.484, 8.979], [9.935, 11.375, 5.289], [3.493, 9.957, 1.168], [11.982, 14.106, 6.765], [8.016, 14.042, 6.784], [0.102, 11.403, 1.624], [8.948, 1.003, 1.437], [11.296, 8.036, 6.822], [5.765, 8.593, 6.669], [6.3, 12.305, 4.185], [0.455, 6.486, 5.495], [4.587, 0.336, 6.001], [2.799, 13.193, 0.031]], "Te": [[10.644, 4.416, 7.888], [12.779, 10.936, 9.076], [6.754, 1.865, 9.737], [0.861, 5.884, 12.491], [2.259, 3.689, 3.9], [2.518, 12.399, 4.122], [6.642, 6.125, 10.218], [3.646, 4.752, 0.884], [9.128, 0.449, 10.277], [4.683, 0.832, 1.961], [12.581, 14.307, 14.141], [1.152, 13.762, 10.713], [9.916, 8.357, 14.586], [3.513, 5.911, 11.525], [3.924, 7.181, 3.908], [4.082, 10.533, 12.046], [5.664, 3.574, 4.534], [13.105, 9.801, 13.409], [7.562, 9.225, 3.162], [11.991, 5.528, 3.989], [2.658, 2.297, 8.928], [3.579, 5.359, 7.626], [10.773, 7.464, 10.807], [6.576, 9.851, 10.464], [9.296, 2.425, 5.23], [0.463, 0.563, 2.047], [5.926, 7.568, 14.191], [0.442, 0.545, 6.14], [0.772, 7.6, 1.79], [8.288, 6.132, 6.133], [14.071, 3.714, 0.635], [11.995, 13.872, 11.387], [10.193, 2.974, 13.898], [14.044, 3.009, 11.462], [11.898, 14.101, 3.076], [9.883, 11.41, 12.135], [5.084, 13.761, 9.422], [11.372, 8.836, 2.259], [2.161, 9.306, 7.714], [8.946, 11.81, 1.164], [4.993, 11.495, 7.822], [3.167, 1.682, 13.11], [8.08, 4.984, 2.007], [12.856, 1.331, 9.67], [13.707, 10.768, 4.92], [6.863, 3.646, 13.618], [6.636, 13.849, 13.091], [8.581, 9.817, 8.308], [1.143, 10.031, 12.705], [10.261, 3.84, 11.234], [12.18, 5.69, 14.504], [12.852, 3.083, 5.03]]}}, "structure_relaxed_by_dft": {"cubic_cell_side_angstrom": 14.756, "positions_angstrom": {"Ge": [[2.174, 13.845, 8.606], [9.242, 12.256, 7.408], [4.374, 4.267, 13.048], [7.809, 12.81, 10.972], [1.602, 1.583, 11.135], [3.721, 7.491, 6.589], [9.959, 0.453, 14.268], [7.873, 7.66, 11.772], [13.147, 9.334, 7.087], [9.246, 4.561, 4.31], [6.456, 12.254, 0.432], [7.13, 3.612, 7.019], [5.885, 1.055, 4.298], [0.033, 2.557, 7.488], [11.873, 12.57, 5.305], [6.412, 7.325, 4.787], [13.304, 8.18, 0.657], [11.791, 6.555, 8.56], [2.26, 0.832, 3.889], [11.063, 13.291, 8.793], [5.258, 10.169, 14.442], [1.9, 11.286, 0.178], [10.628, 9.927, 10.149], [4.665, 12.851, 5.446], [7.63, 3.819, 11.112], [4.411, 13.151, 1.74], [14.537, 2.894, 2.94], [12.798, 11.973, 0.638], [1.258, 4.497, 6.257], [9.401, 14.106, 2.773], [7.991, 7.385, 1.424], [7.744, 14.211, 4.649], [0.147, 7.678, 7.441], [3.981, 13.411, 12.147], [1.309, 5.757, 0.217]], "S": [[14.014, 6.423, 9.066], [9.972, 11.395, 5.443], [3.533, 10.028, 1.143], [11.951, 14.167, 6.877], [7.925, 14.026, 6.899], [0.204, 11.561, 1.59], [9.239, 1.236, 1.625], [11.354, 8.025, 6.883], [5.789, 8.319, 6.833], [6.408, 12.448, 4.063], [0.329, 6.477, 5.57], [4.559, 0.277, 5.992], [2.894, 13.318, 14.662]], "Te": [[10.662, 4.366, 7.836], [12.865, 10.962, 9.136], [6.813, 1.742, 9.744], [0.964, 6.096, 12.428], [2.058, 3.805, 3.798], [2.684, 12.498, 3.784], [6.647, 5.963, 10.019], [3.58, 4.695, 0.76], [9.23, 0.362, 10.379], [4.906, 0.964, 1.884], [12.952, 14.547, 14.115], [1.132, 13.759, 11.207], [9.926, 8.61, 0.076], [3.618, 6.26, 11.533], [3.863, 7.162, 4.014], [4.179, 10.594, 12.082], [5.523, 3.556, 4.75], [13.208, 9.953, 13.394], [7.575, 9.143, 3.301], [11.624, 5.281, 3.677], [2.467, 1.846, 8.656], [3.396, 5.152, 7.692], [10.814, 7.445, 10.89], [6.689, 9.764, 10.322], [9.163, 2.292, 5.628], [0.601, 0.824, 1.658], [6.094, 7.679, 14.25], [0.183, 0.562, 5.711], [0.805, 7.756, 1.809], [8.323, 6.06, 6.284], [14.072, 3.99, 0.468], [12.06, 13.885, 11.523], [10.242, 3.157, 13.991], [14.2, 3.029, 11.371], [11.974, 14.0, 3.16], [9.85, 11.372, 12.171], [4.833, 13.566, 9.292], [11.505, 9.141, 2.317], [2.208, 9.174, 7.909], [8.911, 11.944, 1.34], [5.016, 11.365, 7.585], [3.678, 1.751, 12.652], [7.32, 4.971, 2.505], [13.069, 1.223, 9.671], [13.78, 10.797, 5.048], [6.897, 3.909, 13.628], [6.718, 13.977, 13.255], [8.678, 9.691, 8.325], [1.201, 10.117, 12.71], [10.266, 3.831, 11.289], [12.213, 5.985, 14.494], [12.804, 3.002, 4.886]]}}, "run_times": ["melt and quench on a learned NEP in LAMMPS, and an anneal on PET-MAD-S 1.6, 6 runs (100 atoms): 744 to 1,467 s each on 4 vCPUs (AMD EPYC, Intel Xeon).", "r²SCAN+rVV10 relaxation in VASP, 6 runs (100 atoms): 514 to 2,162 s each on 16 vCPUs (AMD EPYC, Intel Xeon).", "r²SCAN response to a field in VASP, 3 runs (100 atoms): 1,830 to 5,834 s each on 16 vCPUs (AMD EPYC, Intel Xeon).", "r²SCAN+rVV10 force constants in VASP, 2 runs (100 atoms): 549 to 939 s each on 16 vCPUs (AMD EPYC, Intel Xeon).", "r²SCAN+rVV10 elastic constants in VASP, 6 runs (100 atoms): 1,217 to 2,136 s each on 16 vCPUs (AMD EPYC, Intel Xeon).", "HSE06 levels in VASP, 4 runs (100 atoms): 213 to 440 s each on 16 vCPUs (AMD EPYC, Intel Xeon).", "r²SCAN optical spectrum in VASP, 4 runs (100 atoms): 920 to 1,282 s each on 16 vCPUs (AMD EPYC).", "r²SCAN response to a field in VASP, with no result: 215 s on 16 vCPUs (AMD EPYC)."]}